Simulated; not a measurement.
{"formula": "VFe3Rh4", "space_group": "Pmma", "property": "electric field gradients and quadrupole couplings", "method": {"name": "r²SCAN", "program": "dft", "known_error": "In our tests on 74 crystals, none a known magnet or with a U, 83 quadrupole couplings lay typically 10% from the measured ones, but small ones can be far off, and in four salts with nearly degenerate d orbitals Fe's Mössbauer splittings were mostly 1.6 to 3 times too large."}, "notes": ["The gradients are for atoms at rest. Vzz is the tensor's principal value of largest size. A coupling is the size of eQVzz/h, for the isotope's tabulated quadrupole moment Q (Stone, IAEA, INDC(NDS)-0833, 2021). A site's number counts its element's sites in the structure's order.", "The gradients are those of the magnetic state, whose order, uneven filling of the orbitals or slight distortion can give a site a gradient or an asymmetry that the structure's symmetry forbids. Where it makes a site's atoms differ, the largest is given. An NQR line leaves out the hyperfine field of that order, which would split it.", "The remaining notes are on the crystal's structure and ground state.", "r²SCAN puts the magnetic metals Cr, Fe and Co too low in energy beside many of their compounds, so one that has been made can seem unstable, most of all where that element is among its competing phases.", "r²SCAN can give a metal moments that are too large, or that the real one lacks, and can choose the wrong order."], "caution": "Some of these results are doubtful; see the notes after them.", "structure": {"cell": {"a": 8.465, "b": 5.932, "c": 4.288}, "sites": [["V", "2a", 0, 0, 0], ["Fe", "2b", 0, 0.5, 0], ["Fe", "2e", 0.25, 0, 0.4478], ["Fe", "2f", 0.25, 0.5, 0.4514], ["Rh", "4h", 0, 0.2532, 0.5], ["Rh", "4k", 0.25, 0.2542, 0.9501]], "relaxed_in": "r²SCAN", "starting_structure": "a calculated one from the Alexandria database"}, "values": {"sites": {"V": {"Vzz_1e21_V_per_m2": -2.5, "asymmetry": 0.04, "Vzz_axis": "towards a neighbouring Fe", "isotope": "51V", "quadrupole_coupling_size_MHz": 3.14, "highest_NQR_line_MHz": 0.673}, "Fe1": {"Vzz_1e21_V_per_m2": 0.85, "asymmetry": 0.88}, "Fe2": {"Vzz_1e21_V_per_m2": 0.29, "asymmetry": 0.63}, "Fe3": {"Vzz_1e21_V_per_m2": 0.49, "asymmetry": 0.61}, "Rh1": {"Vzz_1e21_V_per_m2": -3.74, "asymmetry": 0.77}, "Rh2": {"Vzz_1e21_V_per_m2": -2.05, "asymmetry": 0.25}}}, "ground_state": {"method": "r²SCAN", "program": "dft", "energy_above_hull_meV_per_atom": 64, "magnetic_order": "ferrimagnetic"}, "notes_on_the_results": {"notes": ["Among the atoms of V, Vzz lies along 2 different directions.", "By Löwdin's projections, V's d orbitals hold 3.76 electrons, and dxy + dx²−y² − (dxz + dyz)/2 − dz² is −0.14, with z along the axis of Vzz. These counts move charge from anions to cations, so they compare only between sites with like neighbours, and to about 0.03 electron. A positive imbalance makes Vzz more positive, but uneven p orbitals, which aren't counted, often outweigh it.", "At Fe1, Fe2, Fe3, Rh1 and Rh2, a coarser mesh of k-points may change the gradient by up to a quarter, or by 0.04 × 10²¹ V/m² where it is small.", "Where the asymmetry is near 1, Vzz's sign and axis say little.", "The remaining notes are on the crystal's structure and ground state.", "The crystal's relaxation moved far from the starting structure.", "The ground state leaves out spin–orbit coupling, which is strong on Rh, and can change or remove the moments, and with them the order and any gap."]}, "run_times": {"this_property": ["r²SCAN single point with electric field gradients, 2 runs (16 atoms, spin-polarised): 80 s (384 k-points) and 3.4 min (880 k-points) on 16 vCPUs (Intel Xeon).", "r²SCAN single point (16 atoms, 384 k-points, spin-polarised): 1.9 min on 16 vCPUs (Intel Xeon).", "Together these used 1.8 vCPU-hours."]}}